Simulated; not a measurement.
{"formula": "CaPd4As2", "space_group": "P4_2/mnm", "property": "plasma frequency and Fermi velocity", "method": {"name": "r²SCAN", "program": "The DFT code and BoltzTraP2 26.3.1", "known_error": "In our tests on 28 metals, its plasma frequencies missed the measured ones by 13% in the median and were mostly too high, most of all in the magnets Fe and FeSn, at 1.7 and 2.6 times the measured."}, "notes": ["BoltzTraP2 interpolated the bands from 1440 irreducible k-points. The sums over the Fermi surface are at 300 K, without spin–orbit coupling. The plasma frequency is Drude's, unscreened. All electrons are taken to have one mean free path λ, which isn't calculated. Correlations that make electrons heavier are left out."], "structure": {"cell": {"a": 7.876, "c": 3.908}, "sites": [["Ca", "2a", 0, 0, 0], ["Pd", "8i", 0.1675, 0.5811, 0], ["As", "4f", 0.2765, 0.2765, 0]], "relaxed_in": "r²SCAN", "starting_structure": "a calculated one from the Alexandria database"}, "values": {"plasma_frequency_eV": 3.66, "rms_fermi_velocity_1e5_m_per_s": 4.37, "resistivity_times_mean_free_path_1e-16_ohm_m2": 17.4, "lowest_plasma_frequency_eV": 3.3, "highest_plasma_frequency_eV": 4.3, "resistivity_times_mean_free_path_along_best_axis_1e-16_ohm_m2": 13.8, "resistivity_times_mean_free_path_along_worst_axis_1e-16_ohm_m2": 20.0}, "ground_state": {"method": "r²SCAN", "program": "dft", "energy_above_hull_meV_per_atom": 0, "magnetic_order": "none"}, "notes_on_the_results": {"notes": ["The plasma frequency is 3.30 eV in the ab plane and 4.30 along c, with a root mean square of 3.66. On their own k-mesh, these sums have 0.47 states per eV and atom at the Fermi level.", "The resistivity times λ is 20.0 × 10⁻¹⁶ Ω m² in the ab plane and 13.8 along c, with a harmonic mean of 17.4."]}, "run_times": {"this_property": ["r²SCAN single point with band energies (14 atoms, 180 k-points, bands at 42 k-points): 28 s on 4 vCPUs (AMD EPYC).", "r²SCAN single point with band energies, 9 runs (14 atoms, 180 k-points): from 16 s (bands at 100 k-points) to 33 s (bands at 720 k-points) on 16 vCPUs (AMD EPYC), summing to 3.8 min.", "BoltzTraP2, band interpolation and Boltzmann transport, 5 runs (14 atoms, 8 bands): from 4 s (42 irreducible k-points) to 15 s (1,440 irreducible k-points) on 4 vCPUs (Intel Xeon), summing to 33 s.", "Together these used 64 vCPU-minutes."]}}